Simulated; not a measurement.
{"title": "Diffusion of Au through Ru₂Al₃, by Ru vacancies", "series": ["Au in intermetallic compounds, on a host atom's site", "Guests in Ru₂Al₃, on the Ru site"], "method": "Plane-wave PAW DFT in our DFT code, in a neutral periodic cell of the ideal crystal, of fixed size, at 0 K, with no zero-point energy or spin–orbit coupling. The learned potential PET-MAD-S 1.6 proposed starting structures, and gives none of the values. r²SCAN relaxed them with quicker settings: a 2×2×2 k-mesh, a smearing of 0.2 eV, coarser grids, larger cores for a host's late metals, and plane waves that fade out around 390 eV. r²SCAN's energies are single points at those structures, on a 5×5×5 mesh (interpolated from a coarser one) with that cutoff at 450 eV and a search for lower electronic and magnetic states, and are extrapolated from a smearing of 0.1 eV to none. PBEsol, RPBE and optB86b-vdW gave single points on the coarse mesh, with spin only where r²SCAN has moments and with those structures stretched to each one's own lattice, and take r²SCAN's correction for the mesh.", "search": "The potential found 16 forms and tried 59 paths between them. r²SCAN then made 13 relaxations, screened the saddles that could matter by single points, and made 5 climbing-image elastic bands, from bent starts. No saddle's vibrations were calculated. The search allows one vacancy, within 5.5 Å of the guest, and at most one host atom on a wrong site, so it leaves out clusters of vacancies. This is diffusion through the perfect lattice, while in a real film grain boundaries are often much faster.", "definitions": "The migration barrier is the highest saddle of the lowest path found on which the guest can travel without end, over the defect's lowest form. The pair has to travel as a whole, so the vacancy must also get round the guest, or leave it and come back. A binding energy is positive where the two attract. The activation energies are the highest saddle over the lone guest on its site, with and without the cost of making the vacancy, and hold at low temperature while few guests are paired. But where a vacancy costs less than the binding energy, most guests on these sites are paired in equilibrium, so the one with equilibrium vacancies counts from the pair, and equals the migration barrier. Clusters aren't allowed for. A guest that prefers another sort of site has to pay that difference too. A removed host atom goes to a reservoir at either of two limits. Each is where the host meets that pure element (hexagonal close-packed Ru; face-centred cubic Al) or, if that comes first, where the other element's vacancies cost nothing. Each method has its own limits, which are named as in r²SCAN. These are outer bounds, which ignore antisites, the host's other compounds and any that the guest would form. A relaxation volume is by how much the defect would swell the crystal at a fixed shape (which the bulk modulus also assumes), and directions are on the conventional cell's three axes.", "known_errors": "Against measurements, the main method's activation energies with equilibrium vacancies, taken at a pure element's chemical potential or midway between the two and not at these records' narrower limits, were 51% off on average (2.25 eV, and at worst 101% too high, for Mo in MoSi₂) for 10 cases in TiC, ZrC, NbC, NiAl, MoSi₂, TiSi₂, CoSi₂ and TiN, and 9 were too high. That misses our mark for the values. The other functionals erred alike. The cell's size and the search's limits explain a part. The rest, which wasn't tested, is probably that real samples are off stoichiometry, and diffuse by clusters of defects or along boundaries. So diffusion in a real film may be many decades faster. The barrier wasn't checked apart from the other terms. In tests, a final mesh 1.6 times as dense moved 9 barriers by 0.01 eV on average (0.4% of their size, and 0.03 eV at most), and 21 vacancies' formation energies by 0.03 eV on average (1.4% of their size, and 0.13 eV at most). Cells of twice the size moved 14 barriers by 0.09 eV on average (3.0% of their size, and 0.39 eV at most), and 12 vacancies' formation energies by 0.07 eV on average (2.3% of their size, and 0.29 eV at most). VASP in our DFT code's place moved 7 barriers by 0.01 eV on average (0.3% of their size, and 0.02 eV at most), and 4 vacancies' formation energies by 0.01 eV on average (0.3% of their size, and 0.02 eV at most). The search can miss a lower path or form. Of 53 routes that a test searched again, twice as hard and with other potentials, 4 ended with a saddle or a resting form over 0.1 eV lower, and 2 with one that much higher, by up to 23% of the barrier. Binding energies are less sure in proportion. The denser mesh moved 7 of them by 0.03 eV on average (9% of their size, and 0.06 eV at most), and the larger cells moved 10 by 0.04 eV (10%, and 0.14 eV at most).", "doubts": ["Some of these results are doubtful; see the notes after them."], "host": {"name": "Ru₂Al₃", "structure": "Os₂Al₃ type", "space_group": "I4/mmm (139)", "r²SCAN lattice constants, Å": [3.077, 3.077, 14.287], "r²SCAN bulk modulus, GPa": 194, "supercell": "125 sites, at least 13.01 Å from their images", "formation energy, eV per atom": {"r²SCAN": -0.77, "PBEsol": -0.67, "RPBE": -0.67, "optB86b-vdW": -0.67}, "r²SCAN mean Bader charges, e": {"Ru": -2.96, "Al": 1.98}, "r²SCAN chemical potentials, in eV from the pure elements'": {"Ru-rich": {"Ru": 0.0, "Al": -1.28}, "Al-rich": {"Ru": -1.91, "Al": 0.0}}}, "values": {"migration barrier, eV": {"r²SCAN": 3.48, "PBEsol": 3.42, "RPBE": 3.17, "optB86b-vdW": 3.29}, "vacancy's formation energy, eV": {"against pure Ru": {"r²SCAN": 2.63, "PBEsol": 2.42, "RPBE": 2.33, "optB86b-vdW": 2.38}, "Ru-rich": {"r²SCAN": 2.63, "PBEsol": 2.42, "RPBE": 2.33, "optB86b-vdW": 2.38}, "Al-rich": {"r²SCAN": 0.71, "PBEsol": 0.74, "RPBE": 0.64, "optB86b-vdW": 0.71}}, "activation energy with equilibrium vacancies, eV": {"Ru-rich": {"r²SCAN": 5.81, "PBEsol": 5.57, "RPBE": 5.23, "optB86b-vdW": 5.4}, "Al-rich": {"r²SCAN": 3.9, "PBEsol": 3.89, "RPBE": 3.55, "optB86b-vdW": 3.73}}, "binding energy of the lowest pair, eV": {"r²SCAN": 0.29, "PBEsol": 0.27, "RPBE": 0.26, "optB86b-vdW": 0.27}, "activation energy at a fixed concentration of vacancies, eV": {"r²SCAN": 3.19, "PBEsol": 3.15, "RPBE": 2.91, "optB86b-vdW": 3.02}, "r²SCAN binding energy of a pair 5.3 Å apart, partly with the quicker settings, eV": 0.01, "the path's highest hop that moves the guest": {"in which": "the guest moves 3.11 Å", "its top over the lowest pair, eV": {"r²SCAN": 2.52, "PBEsol": 2.53, "RPBE": 2.22, "optB86b-vdW": 2.35}}, "directions": "That barrier is for travel within the (0 0 1) plane or any equivalent. A vacancy that goes further than 5.5 Å from the guest wasn't tried, and might open more directions at that barrier.", "migration barrier in all three dimensions (an upper bound), eV": {"r²SCAN": 6.89, "PBEsol": 6.78, "RPBE": 6.27, "optB86b-vdW": 6.49}, "agreement": "r²SCAN, PBEsol, RPBE and optB86b-vdW put the migration barrier from 3.17 to 3.48 eV, a spread of 9% of r²SCAN's value."}, "rates": {"about": "Each is log₁₀ of a rate in s⁻¹, as ν exp(−E/kT) with that functional's energy. ν is 4.2 THz, the frequency in a sine-shaped well of the limiting hop's r²SCAN height, length and mass. That leaves out the entropy and the number of equivalent hops, which can add two or more decades, and an error of 0.1 eV is 0.75 decades at 400 °C.", "one pair's passages over the highest saddle": {"100 °C": {"r²SCAN": -34.3, "PBEsol": -33.6, "RPBE": -30.2, "optB86b-vdW": -31.8}, "400 °C": {"r²SCAN": -13.4, "PBEsol": -13.0, "RPBE": -11.1, "optB86b-vdW": -12.0}, "800 °C": {"r²SCAN": -3.7, "PBEsol": -3.4, "RPBE": -2.3, "optB86b-vdW": -2.8}}}, "the lowest form, in r²SCAN": {"form": "The guest is on a site of Ru, 0.03 Å from its centre. Empty site: Ru (3.1 Å from the guest).", "guest's nearest atoms' distances, Å": {"Al": [2.6, 2.6, 2.62, 2.62, 2.74, 2.74, 2.76, 2.76, 2.98], "Ru": [2.93, 3.0, 3.0, 3.03]}, "guest's Bader charge, e": -2.42, "guest's Bader volume, Å³": 26.7, "guest's moment, μB": 0.0, "relaxation volume, Å³": 2.7, "atoms around the guest (x y z from it, Å)": "Al 1.69 1.50 1.28; Al 1.69 -1.50 1.28; Al -1.59 1.58 1.35; Al -1.59 -1.58 1.35; Al -1.60 -1.61 -1.54; Al -1.60 1.61 -1.54; Al 1.59 1.63 -1.56; Al 1.59 -1.63 -1.56; Ru 0.02 0.00 -2.93; Al 0.06 0.00 2.98; Ru 0.04 3.00 0.04; Ru 0.04 -3.00 0.04; Ru -3.03 0.00 0.03"}, "the highest saddle, in r²SCAN": {"on a hop in which": "an atom of Ru moves 3.04 Å", "that atom's nearest atoms' distances, Å": {"Al": [2.32, 2.33, 2.42, 2.43]}, "guest's nearest atoms' distances, Å": {"Al": [2.59, 2.6, 2.63, 2.63, 2.7, 2.74, 2.74, 2.75, 3.03], "Ru": [2.97, 2.98, 2.99, 3.04]}, "guest's Bader charge, e": -2.28, "guest's Bader volume, Å³": 25.6, "guest's moment, μB": 0.0, "relaxation volume, Å³": 8.1, "atoms around the guest (x y z from it, Å)": "Al 1.70 -1.47 1.28; Al 1.36 1.57 1.57; Al -1.60 -1.59 1.36; Al -1.59 1.59 1.37; Al 1.42 1.58 -1.66; Al 1.62 -1.58 -1.53; Al -1.60 -1.61 -1.53; Al -1.61 1.60 -1.55; Ru -0.01 -0.02 -2.97; Ru 0.05 -2.98 0.06; Ru 0.05 2.99 0.04; Al -0.01 -0.05 3.03; Ru -3.04 0.01 0.04; Ru 3.14 1.50 0.06"}, "path": {"about": "Energies here are r²SCAN's with the quicker settings, over form A, which is the lowest with the final ones. These hops can be repeated without end, and each round advances the guest by 2.18 Å along [1 1 0] on average.", "forms": {"A": {"energy, eV": 0.0, "form": "The guest is on a site of Ru, 0.03 Å from its centre. Empty site: Ru (3.1 Å from the guest)."}, "B": {"energy, eV": 0.31, "form": "The guest is on a site of Ru, 0.03 Å from its centre. Empty site: Ru (4.3 Å from the guest)."}}, "hops": [{"from": "A", "to": "B", "in which": "an atom of Ru moves 3.04 Å", "top, eV": 3.35}, {"from": "B", "to": "A", "in which": "an atom of Ru moves 3.04 Å", "top, eV": 3.35}, {"from": "A", "to": "A", "in which": "the guest moves 3.11 Å", "top, eV": 2.48}]}, "notes_on_the_results": {"doubts": ["A host atom's hop limits the path, and atoms can take wrong sites well under its top. Cycles with two host atoms on wrong sites weren't tried, so the barrier is an upper bound."]}, "run_times": ["r²SCAN relaxation of the perfect supercell, in our DFT code (125 atoms): 48 s on 16 vCPUs (AMD EPYC).", "r²SCAN single points at the full cutoff, on the fine mesh with a search for lower electronic states, and on the coarse mesh, in our DFT code, 8 runs (124 to 125 atoms): 29 to 43 s each on one H100.", "single points in PBEsol, RPBE, optB86b-vdW, in our DFT code, 4 runs (124 to 125 atoms): 10 to 34 s each on one H100.", "relaxations of a reference crystal or molecule in each functional, in our DFT code, 8 runs (1 to 5 atoms): 5 to 53 s each on 8 vCPUs (AMD EPYC, Intel Xeon).", "a search for forms and paths with the learned potential PET-MAD-S 1.6, which only proposes structures (124 atoms): 1,360 s on 8 vCPUs (AMD EPYC).", "a stretch of the search for the lowest path, which is many r²SCAN relaxations and elastic bands, in our DFT code (124 atoms): 106 s on one H100.", "a search for single sites' forms with the learned potential PET-MAD-S 1.6, which only proposes structures, 2 runs (124 to 125 atoms): 104 to 248 s each on 4 vCPUs (AMD EPYC, Intel Xeon).", "r²SCAN relaxations of one site, in our DFT code, 2 runs (124 to 125 atoms): 54 to 99 s each on 8 vCPUs (AMD EPYC, AMD EPYC 9755)."]}